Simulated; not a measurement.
{"material": "amorphous Si₇₂Zn₂₈ oxide", "family": "silicate glasses and oxynitrides", "design": {"base": "Si", "second": "Zn", "second_percent": 28, "third": null, "third_percent": 0, "fourth": null, "fourth_percent": 0, "nitrogen": 0}, "nominal_atomic_percent": {"O": 63.24, "Si": 26.47, "Zn": 10.29}, "method": "One cell of this glass, which learned potentials quenched from the melt and DFT then relaxed. One cell's values scatter about the glass's. Springs kept the hot anions from pairing. So fast a quench leaves more disorder than a real glass has, and the composition may really crystallise or unmix. VASP then calculated the cells in r²SCAN+rVV10 at one k-point, without spin. A cell counts as relaxed if no force is over 0.15 eV/Å. A learned potential proposes how the ions follow a strain or a field, and directions in which it slides are pinned. That can leave one cell's modulus a fifth too high. The moduli are Voigt's averages, an upper bound. Neighbours are counted within 1.32 times the cation's usual distance to its three nearest anions, and their means are over the cations. The mean bond length averages each kind of bond's median. The formation energy is from the elements' crystals and molecules, whose runs had their own cutoff and k-meshes, with no correction. The electrons' responses are plain r²SCAN's. The spectrum is of independent electrons on a finer mesh, with the empty bands raised by HSE06's shift. Tauc's line is fitted where α is 30,000 to 200,000 per cm, and no gap is given where it ends well below the cells' lowest transitions. The index is at 633 nm, from ε∞ in a finite field, with that spectrum's dispersion.", "check_against_measurements": {"summary": "Against measurements on dense films and bulk glasses of oxides and oxynitrides, this method's mean error, and its root-mean-square error in a change, were: density 1% low and 5% (45 cases); Young's modulus 18% low and 21% (29 cases); index 1% high and 3% (34 cases); dielectric constant κ 3% low and 37% (76 cases); Tauc gap 13% low and 23% (31 cases, and 1 with no value). Over amorphous materials of all sorts, they were 1% high and 2% for 50 bond lengths, and 1% high and 13% for 53 coordination numbers. No formation energy or thermal conductivity was compared.", "properties": {"density": {"bar": "met", "least_change_taken_as_resolved": "12%"}, "Young's modulus": {"bar": "missed, with an error in a change of 21% (23% among films), against a bar of 11% and 64% for predicting no change", "least_change_taken_as_resolved": "26%"}, "refractive index": {"bar": "missed, with an error in a change of 4.1% among films, against a bar of 3.5% and 19% for predicting no change", "least_change_taken_as_resolved": "7%"}, "dielectric constant κ": {"bar": "missed, with an error in a change of 37% (45% among films), against a bar of 15% and 90% for predicting no change", "least_change_taken_as_resolved": "57%"}, "Tauc gap": {"bar": "missed, with an error in a change of 23%, against a bar of 9% and 39% for predicting no change", "least_change_taken_as_resolved": "26%"}, "mean bond length": {"bar": "missed, with an error in a change of 2.7% among films, against a bar of 2% and 22% for predicting no change", "least_change_taken_as_resolved": "4%"}, "mean coordination number": {"bar": "missed, with an error in a change of 13% (15% among films), against a bar of 10% and 69% for predicting no change", "least_change_taken_as_resolved": "17%"}}}, "atoms_in_the_cell": {"O": 62, "Si": 26, "Zn": 10}, "density_g_per_cm3": 2.685, "youngs_modulus_gpa": 58.098, "mean_coordination": 3.917, "mean_bond_length_angstrom": 1.708, "formation_energy_ev_per_atom": -2.65, "static_dielectric_constant": 4.745, "refractive_index": 1.525, "tauc_gap_ev": 4.567, "bulk_modulus_gpa": 39.377, "shear_modulus_gpa": 23.163, "electronic_dielectric_constant": 2.293, "hse06_gap_between_levels_at_gamma_ev": 5.046, "failures": [], "structure_from_the_learned_potential": {"cubic_cell_side_angstrom": 11.389, "positions_angstrom": {"O": [[5.841, 4.007, 8.927], [7.767, 7.636, 9.495], [6.081, 6.59, 11.112], [11.153, 6.712, 6.727], [0.239, 9.59, 3.512], [5.714, 0.044, 1.714], [3.487, 2.876, 1.811], [4.356, 5.34, 1.242], [9.801, 8.532, 7.977], [5.546, 7.413, 3.712], [3.453, 4.301, 7.866], [6.615, 1.624, 11.153], [7.368, 0.276, 4.224], [3.062, 11.343, 1.519], [7.732, 1.765, 2.142], [0.024, 11.386, 8.506], [1.006, 9.828, 0.968], [1.43, 5.481, 8.921], [3.31, 1.013, 9.975], [8.739, 3.927, 9.502], [7.719, 8.319, 0.676], [1.825, 9.348, 6.291], [9.37, 9.518, 10.403], [4.076, 2.162, 5.044], [2.122, 5.163, 2.378], [0.781, 4.286, 6.325], [4.561, 2.046, 7.575], [9.102, 2.184, 4.448], [11.193, 0.49, 4.868], [6.527, 2.841, 4.195], [10.663, 2.23, 6.681], [2.847, 7.395, 0.103], [0.674, 0.564, 2.478], [0.798, 8.103, 8.834], [7.918, 9.358, 5.417], [1.985, 1.923, 6.675], [2.197, 3.893, 10.794], [11.034, 4.493, 10.666], [2.369, 6.338, 6.621], [0.841, 6.136, 4.434], [5.474, 4.098, 6.206], [2.858, 9.983, 9.132], [7.848, 1.118, 8.676], [8.121, 10.962, 0.81], [0.747, 2.943, 8.719], [4.395, 4.425, 3.777], [10.138, 6.223, 9.068], [7.726, 9.997, 8.405], [6.523, 11.36, 6.643], [3.835, 6.678, 8.899], [4.452, 9.085, 2.083], [9.068, 0.237, 6.25], [0.575, 7.39, 2.126], [4.513, 10.154, 11.114], [3.645, 11.291, 6.482], [2.259, 11.068, 4.333], [9.964, 9.124, 1.57], [8.744, 5.936, 11.254], [4.126, 9.337, 4.797], [1.159, 1.067, 0.033], [2.884, 7.463, 3.403], [5.408, 11.132, 8.964]], "Si": [[7.663, 1.801, 3.737], [3.55, 1.496, 6.422], [0.928, 5.882, 6.01], [10.01, 1.343, 5.487], [2.918, 10.186, 5.535], [1.595, 6.545, 3.081], [8.8, 9.541, 0.544], [4.226, 8.316, 3.553], [9.597, 5.097, 10.107], [0.734, 2.866, 7.062], [7.692, 10.922, 5.62], [4.012, 10.95, 9.754], [0.736, 11.104, 3.842], [8.675, 8.9, 9.057], [7.612, 7.075, 11.021], [4.911, 3.623, 7.665], [3.661, 4.36, 2.32], [2.809, 5.764, 8.065], [1.456, 0.007, 1.18], [0.11, 8.948, 2.022], [5.121, 3.383, 4.774], [0.967, 4.181, 9.797], [4.444, 10.547, 1.287], [6.805, 11.321, 8.242], [10.91, 7.337, 8.201], [7.027, 0.789, 1.032]], "Zn": [[5.305, 5.67, 9.673], [7.341, 2.744, 9.836], [4.618, 7.262, 0.837], [2.552, 5.568, 0.249], [9.657, 0.57, 8.382], [1.067, 9.858, 7.926], [3.001, 2.196, 0.151], [1.346, 0.833, 9.543], [6.795, 8.315, 4.574], [2.533, 8.192, 9.835]]}}, "structure_relaxed_by_dft": {"cubic_cell_side_angstrom": 11.369, "positions_angstrom": {"O": [[5.825, 4.004, 8.932], [7.735, 7.638, 9.47], [6.059, 6.588, 11.092], [11.132, 6.692, 6.71], [0.255, 9.557, 3.507], [5.711, 0.042, 1.724], [3.499, 2.864, 1.808], [4.368, 5.335, 1.256], [9.779, 8.52, 7.948], [5.545, 7.38, 3.692], [3.447, 4.296, 7.854], [6.574, 1.613, 11.121], [7.36, 0.28, 4.201], [3.056, 11.329, 1.523], [7.728, 1.772, 2.121], [0.009, 0.015, 8.482], [0.999, 9.812, 0.959], [1.419, 5.477, 8.885], [3.306, 1.02, 9.965], [8.715, 3.923, 9.492], [7.687, 8.32, 0.674], [1.816, 9.307, 6.292], [9.36, 9.486, 10.385], [4.096, 2.128, 5.045], [2.125, 5.143, 2.365], [0.795, 4.273, 6.302], [4.551, 2.031, 7.588], [9.103, 2.179, 4.426], [11.18, 0.464, 4.88], [6.528, 2.849, 4.177], [10.648, 2.225, 6.67], [2.85, 7.386, 0.109], [0.675, 0.559, 2.487], [0.787, 8.086, 8.826], [7.915, 9.34, 5.4], [1.988, 1.908, 6.664], [2.206, 3.891, 10.764], [11.017, 4.498, 10.652], [2.375, 6.328, 6.588], [0.831, 6.116, 4.411], [5.476, 4.07, 6.211], [2.829, 9.976, 9.126], [7.809, 1.152, 8.636], [8.112, 10.955, 0.799], [0.747, 2.941, 8.706], [4.37, 4.413, 3.798], [10.105, 6.213, 9.044], [7.729, 10.009, 8.386], [6.494, 11.338, 6.617], [3.82, 6.686, 8.876], [4.445, 9.07, 2.09], [9.04, 0.245, 6.239], [0.573, 7.366, 2.101], [4.504, 10.137, 11.1], [3.641, 11.248, 6.499], [2.271, 11.037, 4.341], [9.939, 9.11, 1.578], [8.73, 5.947, 11.236], [4.129, 9.299, 4.81], [1.152, 1.075, 0.036], [2.877, 7.444, 3.39], [5.389, 11.094, 8.942]], "Si": [[7.662, 1.807, 3.717], [3.554, 1.473, 6.424], [0.93, 5.871, 5.987], [9.999, 1.336, 5.476], [2.92, 10.145, 5.546], [1.591, 6.524, 3.059], [8.782, 9.528, 0.544], [4.222, 8.291, 3.556], [9.577, 5.095, 10.095], [0.743, 2.858, 7.05], [7.67, 10.905, 5.6], [3.998, 10.93, 9.739], [0.748, 11.071, 3.847], [8.658, 8.892, 9.032], [7.587, 7.074, 10.998], [4.903, 3.607, 7.668], [3.663, 4.349, 2.326], [2.803, 5.763, 8.039], [1.45, 0.011, 1.18], [0.11, 8.925, 2.013], [5.121, 3.367, 4.773], [0.967, 4.183, 9.779], [4.437, 10.531, 1.294], [6.78, 11.316, 8.219], [10.883, 7.323, 8.181], [7.011, 0.79, 1.025]], "Zn": [[5.279, 5.676, 9.655], [7.311, 2.749, 9.824], [4.619, 7.263, 0.861], [2.577, 5.556, 0.238], [9.621, 0.585, 8.339], [1.043, 9.849, 7.915], [3.001, 2.191, 0.153], [1.335, 0.839, 9.523], [6.805, 8.281, 4.552], [2.507, 8.182, 9.826]]}}, "run_times": ["melt and quench on the learned potential PET-MAD-S 1.6 (with VASP's single points, to correct its pressure), 6 runs (98 to 100 atoms): 4,574 to 8,968 s each on 4 vCPUs (AMD EPYC, Intel Xeon).", "r²SCAN+rVV10 relaxation in VASP, 6 runs (98 to 100 atoms): 707 to 2,883 s each on 16 vCPUs (AMD EPYC, Intel Xeon).", "r²SCAN response to a field in VASP, 4 runs (98 atoms): 687 to 1,874 s each on 16 vCPUs (AMD EPYC, Intel Xeon).", "r²SCAN response to a field in VASP (again, by damped steps, as the Born charges had missed their sum rule) (98 atoms): 3,230 s on 16 vCPUs (AMD EPYC).", "r²SCAN+rVV10 force constants in VASP, 4 runs (98 atoms): 1,081 to 1,593 s each on 16 vCPUs (AMD EPYC, Intel Xeon).", "r²SCAN+rVV10 elastic constants in VASP, 6 runs (98 to 100 atoms): 1,708 to 3,886 s each on 16 vCPUs (AMD EPYC, Intel Xeon).", "HSE06 levels in VASP, 4 runs (98 atoms): 146 to 299 s each on 16 vCPUs (AMD EPYC).", "r²SCAN optical spectrum in VASP, 4 runs (98 atoms): 628 to 1,412 s each on 16 vCPUs (AMD EPYC)."]}